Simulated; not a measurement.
{"formula": "Rb3HgMn2Cl9", "space_group": "P-3m1", "property": "magnetic ground state among collinear orders", "method": {"name": "r²SCAN+U+rVV10 (U = 1.7 eV on Mn)", "program": "dft", "known_error": "On oxides and halides with a U in our tests, it told rightly whether a magnet has a net moment or is an antiferromagnet in 158 of 184, missed measured ordered moments by 0.3 μB on average, and gave an order to 10 of 11 that really have none. Its competing phases and elements may have used any of our builds. Put on one zero, their energies agreed within 0.13 meV per atom in nine of ten, but about one magnetic run in fifty ended in another state."}, "notes": ["The moments are spins alone, and a site's is that within a sphere whose radius is about 0.4 of its atom's shortest bond.", "The values with spin–orbit coupling rest on a further run, with no atom moved and the spins started along c. All the others leave it out.", "In our tests on five chlorides and bromides, the gap in r²SCAN with a U was up to 1.5 eV too narrow."], "caution": "Some of these results are doubtful; see the notes after them.", "structure": {"cell": {"a": 7.213, "c": 8.847}, "sites": [["Rb", "1a", 0, 0, 0], ["Rb", "2d", "1/3", "2/3", 0.3351], ["Hg", "1b", 0, 0, 0.5], ["Mn", "2d", "1/3", "2/3", 0.8402], ["Cl", "3e", 0.5, 0, 0], ["Cl", "6i", 0.1711, 0.8289, 0.6738]], "relaxed_in": "r²SCAN+U+rVV10 (U = 1.7 eV on Mn)", "starting_structure": "a calculated one from the Alexandria database"}, "values": {"magnetic_order": "antiferromagnetic", "kind_of_order_is_decided_in_this_method": true, "net_moment_μB_per_formula_unit": 0.0, "site_moments_μB": {"Mn": [4.44, -4.44]}, "with_spin_orbit": {"sizes_of_spin_moments_μB": {"Mn": 4.44}}, "without_it_on_the_same_k_points": {"sizes_of_spin_moments_μB": {"Mn": 4.44}}, "list_of_orders": [{"order": "the ground state's order (spins opposed in all of the Mn–Mn pairs at 5.03 Å and all at 7.32 Å)", "energy_meV_per_magnetic_atom": -32}, {"order": "spins opposed in 2/3 of the Mn–Mn pairs at 5.03 Å and 2/3 at 7.32 Å", "energy_meV_per_magnetic_atom": -28}, {"order": "spins opposed in 2/3 of the Mn–Mn pairs at 5.03 Å and 1/3 at 7.32 Å", "energy_meV_per_magnetic_atom": -24}, {"order": "spins opposed in all of the Mn–Mn pairs at 5.03 Å and none at 7.32 Å", "energy_meV_per_magnetic_atom": -24}, {"order": "parallel spins", "energy_meV_per_magnetic_atom": 0}]}, "ground_state": {"method": "r²SCAN+U+rVV10", "program": "dft", "energy_above_hull_meV_per_atom": 16}, "notes_on_the_results": {"notes": ["By their coarse meshes of k-points, the list's energies can be several meV off.", "Spins are opposed in all of the Mn–Mn pairs at 5.03 Å and in none at 7.21 Å. The spins form alternating (001) layers, 2.8 to 6.0 Å apart. The pairs that Cl bridges at over 140° are Mn–Cl–Mn at 5.03 Å (180°), all opposed.", "This is the lowest state found from eight collinear starts. The list's distances and energies, per Mn, are from rougher runs with fewer k-points, on the structure relaxed from parallel spins. With the full k-points, and relaxed only where that promised a gain, this state lies 32 meV per Mn below parallel spins. Relaxing this order promised next to no gain, so its structure is the one to which the parallel start relaxed. The list leaves out further states, from −20 up."]}}